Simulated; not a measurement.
{"formula": "Nb2Co2Pd", "space_group": "P4/mbm", "property": "orbital make-up of the electronic states", "method": {"name": "r²SCAN, with Löwdin's projections of the states", "program": "our DFT code", "known_error": "In our tests on 61 crystals, our DFT code and VASP agreed within 0.05 eV on a centre and 1 point on a share nine times in ten, but another choice of orbitals often changes a share by 10 to 60% of itself, and typically moves a centre by 0.1 eV, or by 0.3 for an early metal's d and 0.7 for a metal's p."}, "notes": ["Our DFT code projects the states on free atoms' orbitals, made orthogonal by Löwdin's method, and our own script averages over energy, so counts and shares are approximate.", "A shell's centre is the mean energy of the middle 80% of its filled states, over all its element's atoms, and its marks are the means around their 10% and 90% points. Its count includes its share of the bonds, so a formally empty shell has one too.", "Energies are from the Fermi level, and states are counted down to −12 eV, or −17 for Nb 4d. A shell may have gaps between its marks, so its centre is a mean and needn't be a level. Weight in a distant band can pull a mark far out, and the centre too.", "Densities of states are of both spins, and are converged to about 5%, except beside narrow peaks and in dips. Those at the Fermi level are averaged over about 0.1 eV, so beside a steep edge they take in its tail.", "The rest of the states lies in shells that aren't named, such as most elements' outer s, or in no orbital, as between the atoms. Most metals' empty p shells aren't projected on, so their neighbours' counts and shares take in part of that weight.", "The remaining notes are on the crystal's structure and ground state.", "r²SCAN puts the magnetic metals Cr, Fe and Co too low in energy beside many of their compounds, so one that has been made can seem unstable, most of all where that element is among its competing phases.", "r²SCAN can give a metal moments that are too large, or that the real one lacks, and can choose the wrong order."], "structure": {"cell": {"a": 6.906, "c": 2.988}, "sites": [["Nb", "4g", 0.1704, 0.6704, 0], ["Co", "4h", 0.3696, 0.8696, 0.5], ["Pd", "2b", 0, 0, 0.5]], "relaxed_in": "r²SCAN", "starting_structure": "a calculated one from the Alexandria database"}, "values": {"filled_shells": {"Nb 4d": {"electrons_per_atom": 4.3, "centre_eV": -2.84, "lower_mark_eV": -4.9, "upper_mark_eV": -0.7}, "Co 3d": {"electrons_per_atom": 7.8, "centre_eV": -2.3, "lower_mark_eV": -4.1, "upper_mark_eV": -1.0}, "Pd 4d": {"electrons_per_atom": 9.2, "centre_eV": -3.51, "lower_mark_eV": -4.8, "upper_mark_eV": -1.6}}, "states_at_the_fermi_level_per_eV_per_atom": 0.56, "mean_states_per_eV_per_atom_in_ranges_from_the_fermi_level": {"−1.5 to 0 eV": 0.99, "−0.3 to 0 eV": 0.47, "0 to 0.3 eV": 0.64, "0 to 1.5 eV": 0.82}, "shares_at_the_fermi_level_percent": {"Nb 4d": 42, "Co 3d": 35, "Pd 4d": 9, "the rest": 15}, "states_at_the_fermi_level_per_eV_per_atom_of_its_element": {"Nb 4d": 0.59, "Co 3d": 0.48, "Pd 4d": 0.24}}, "ground_state": {"method": "r²SCAN", "program": "our DFT code", "energy_above_hull_meV_per_atom": 51, "magnetic_order": "antiferromagnetic"}, "notes_on_the_results": {"notes": ["Within 1.5 eV of the Fermi level the density of states, per eV and atom and averaged over about 0.1 eV, is highest (1.92) at −1.40 eV. Within 1.5 eV of the Fermi level it is lowest (0.39) at −0.25 eV."]}, "run_times": {"this_property": ["Our DFT code, r²SCAN single point with density of states (10 atoms, 300 k-points, 2,200-point k-mesh for the density of states, spin-polarised): 66 s on 16 vCPUs (AMD EPYC)."]}}